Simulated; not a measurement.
{"formula": "AgCu3V4O12", "space_group": "Im-3", "property": "Raman spectrum", "method": {"name": "harmonic modes at Γ, from force constants by displacements in r²SCAN", "program": "The DFT code, with our own scripts for the modes and their symmetries", "known_error": "In our tests on 8 metals, half of 23 measured Raman lines were met within 2.1%, but three were 13 to 15% off; none of those crystals had an imaginary mode at Γ."}, "notes": ["Only a few kinds of bond are examined in naming a mode's motion, so it may also stretch others.", "The lines' areas aren't calculated.", "Scattering by magnons is left out.", "The k-points can move a metal's low modes far: in our tests a denser mesh raised one by half in one metal, and made a large imaginary one real in another.", "The remaining notes are on the crystal's structure and ground state.", "The measured crystal that matches it was made under high pressure, and may be only metastable at normal pressure.", "r²SCAN binds monovalent Cu in oxides too weakly against divalent Cu and the metal, by about 0.1 eV for each Cu atom in our test against measurement. So it makes Cu₂O unstable against CuO and Cu, though the real one is stable.", "Without a U, r²SCAN can turn an insulating oxide or halide with moments into a metal.", "r²SCAN can give a metal moments that are too large, or that the real one lacks, and can choose the wrong order."], "caution": "Some of these results are doubtful; see the notes after them.", "values": {"lines_allowed_by_symmetry": 8, "strongest_line_cm-1": null, "strongest_line_percent_of_area": null, "strongest_line_efficiency_1e-9_per_cm_per_sr": null, "total_efficiency_1e-9_per_cm_per_sr": null, "lines": [{"frequency_cm-1": 279, "symmetry": "Eg", "kinetic_energy_and_motion": "O 100%"}, {"frequency_cm-1": 297, "symmetry": "Tg", "kinetic_energy_and_motion": "O 100%"}, {"frequency_cm-1": 396, "symmetry": "Tg", "kinetic_energy_and_motion": "O 100%; stretches Cu–O"}, {"frequency_cm-1": 426, "symmetry": "Ag", "kinetic_energy_and_motion": "O 100%"}, {"frequency_cm-1": 449, "symmetry": "Tg", "kinetic_energy_and_motion": "O 100%; stretches V–O"}, {"frequency_cm-1": 471, "symmetry": "Ag", "kinetic_energy_and_motion": "O 100%"}, {"frequency_cm-1": 523, "symmetry": "Eg", "kinetic_energy_and_motion": "O 100%; stretches Cu–O"}, {"frequency_cm-1": 577, "symmetry": "Tg", "kinetic_energy_and_motion": "O 100%; stretches V–O"}], "optical_modes_by_where_symmetry_allows_them": {"Raman": "2Ag + 2Eg + 4Tg", "infrared": "11Tu", "neither Raman nor infrared": "2Au + 2Eu"}}, "structure": {"cell": {"a": 7.252}, "sites": [["Ag", "2a", 0, 0, 0], ["Cu", "6b", 0, 0.5, 0.5], ["V", "8c", 0.25, 0.25, 0.25], ["O", "24g", 0, 0.1875, 0.3053]], "relaxed_in": "r²SCAN", "starting_structure": "a measured one from the Crystallography Open Database"}, "ground_state": {"method": "r²SCAN", "program": "dft", "energy_above_hull_meV_per_atom": 63, "magnetic_order": "ferrimagnetic"}, "notes_on_the_results": {"notes": ["In r²SCAN the crystal has no gap, so any laser would be in resonance.", "An imaginary frequency means that in r²SCAN the crystal would distort along that vibration. Moving the atoms along the vibration at 131i cm⁻¹ would lower the space group to I23.", "An imaginary mode, Au at 131i cm⁻¹, isn't Raman-active, and so isn't among the lines.", "Its harmonic spectrum, by frozen waves, has a mode of 132i cm⁻¹ at Γ, so the crystal may distort at 0 K, and all of this is for the undistorted structure. r²SCAN can invent an imaginary mode in a magnetic metal: in our test it gave a stable ferromagnet (hcp Co) a large one, in two programs."]}, "run_times": {"this_property": ["r²SCAN finite-difference Γ-point phonons with their ground state (20 atoms, 8×8×8 k-mesh, spin-polarised): 13 min on 16 vCPUs (AMD EPYC)."]}}